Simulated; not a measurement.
{"formula": "HfTi3Bi2", "space_group": "C2/m", "property": "electric field gradients and quadrupole couplings", "method": {"name": "r²SCAN", "program": "dft", "known_error": "In our tests on 74 crystals, none a known magnet or with a U, 83 quadrupole couplings lay typically 10% from the measured ones, but small ones can be far off, and in four salts with nearly degenerate d orbitals Fe's Mössbauer splittings were mostly 1.6 to 3 times too large."}, "notes": ["The gradients are for atoms at rest. Vzz is the tensor's principal value of largest size. A coupling is the size of eQVzz/h, for the isotope's tabulated quadrupole moment Q (Stone, IAEA, INDC(NDS)-0833, 2021, and for Bi arXiv:2503.19488). A site's number counts its element's sites in the structure's order. The gradients are calculated with harder PAW data than usual, which can change the gradients at elements other than Bi by about a tenth.", "Spin–orbit coupling is left out, which can move the gradients at and beside Hf and Bi. In our tests it moved some heavy elements' by next to nothing, and Bi's in Bi₂Se₃ by over half.", "The gradients are those of the magnetic state, whose order, uneven filling of the orbitals or slight distortion can give a site a gradient or an asymmetry that the structure's symmetry forbids. Where it makes a site's atoms differ, the largest is given. An NQR line leaves out the hyperfine field of that order, which would split it.", "The remaining notes are on the crystal's structure and ground state.", "r²SCAN can give a metal moments that are too large, or that the real one lacks, and can choose the wrong order."], "caution": "Some of these results are doubtful; see the notes after them.", "structure": {"cell": {"a": 17.196, "b": 3.788, "c": 10.176, "beta": 122.48}, "sites": [["Hf", "4i", 0.1096, 0, 0.059], ["Ti", "4i", 0.0428, 0, 0.6769], ["Ti", "4i", 0.3244, 0, 0.0973], ["Ti", "4i", 0.4075, 0, 0.4663], ["Bi", "4i", 0.2329, 0, 0.7475], ["Bi", "4i", 0.4691, 0, 0.8007]], "relaxed_in": "r²SCAN", "starting_structure": "a calculated one from the Alexandria database"}, "values": {"sites": {"Hf": {"Vzz_1e21_V_per_m2": -18.7, "asymmetry": 0.53, "isotope": "177Hf", "quadrupole_coupling_size_MHz": 1524, "highest_NQR_line_MHz": 317}, "Ti1": {"Vzz_1e21_V_per_m2": 3.96, "asymmetry": 0.64, "isotope": "49Ti", "quadrupole_coupling_size_MHz": 23.7, "highest_NQR_line_MHz": 4.85}, "Ti2": {"Vzz_1e21_V_per_m2": 2.03, "asymmetry": 0.24, "isotope": "49Ti", "quadrupole_coupling_size_MHz": 12.1, "highest_NQR_line_MHz": 2.58}, "Ti3": {"Vzz_1e21_V_per_m2": 2.69, "asymmetry": 0.18, "isotope": "49Ti", "quadrupole_coupling_size_MHz": 16.0, "highest_NQR_line_MHz": 3.43}, "Bi1": {"Vzz_1e21_V_per_m2": -8.95, "asymmetry": 0.71, "Vzz_axis": "at 45° to its shortest bond (to Ti)", "isotope": "209Bi", "quadrupole_coupling_size_MHz": 91.4, "highest_NQR_line_MHz": 14.6}, "Bi2": {"Vzz_1e21_V_per_m2": 20.1, "asymmetry": 0.3, "Vzz_axis": "at 67° to its shortest bond (to Ti)", "isotope": "209Bi", "quadrupole_coupling_size_MHz": 205, "highest_NQR_line_MHz": 33.9}}}, "ground_state": {"method": "r²SCAN", "program": "dft", "energy_above_hull_meV_per_atom": 103, "magnetic_order": "antiferromagnetic"}, "notes_on_the_results": {"notes": ["By Löwdin's projections, Bi1's p orbital along the axis of Vzz holds 1.26 electrons, and the two across it 1.27 each on average; Bi2's p orbital along the axis of Vzz holds 1.22 electrons, and the two across it 1.25 each on average. These counts move charge from anions to cations, so they compare only between sites with like neighbours, and to about 0.03 electron. In our tests an imbalance of under 0.2 electron followed the gradient poorly.", "At Hf, Ti1, Ti2 and Ti3, a coarser mesh of k-points may change the gradient by up to a quarter, or by 0.04 × 10²¹ V/m² where it is small.", "The remaining notes are on the crystal's structure and ground state.", "In its magnetic order, a distortion strains the crystal by up to 0.3% and shifts atoms by up to 0.06 Å, which is averaged out in the structure that is given."]}, "run_times": {"this_property": ["r²SCAN single point with electric field gradients, 2 runs (24 atoms, spin-polarised, 800 eV cutoff): 6.5 min (175 k-points) and 21 min (378 k-points) on 32 vCPUs (Intel Xeon).", "r²SCAN single point (24 atoms, 240 k-points, spin-polarised): 4.9 min on 16 vCPUs (AMD EPYC).", "Together these used 16 vCPU-hours."]}}